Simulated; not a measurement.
{"formula": "La2InSb4", "space_group": "P-4m2", "property": "electric field gradients and quadrupole couplings", "method": {"name": "r²SCAN+rVV10", "program": "dft", "known_error": "In our tests on 74 crystals, 83 quadrupole couplings of various elements lay typically 10% from the measured ones, and within 25% four times in five, though small ones can be far off."}, "notes": ["The gradients are for atoms at rest. Vzz is the tensor's principal value of largest size. A coupling is the size of eQVzz/h, for the isotope's tabulated quadrupole moment Q (Stone, IAEA, INDC(NDS)-0833, 2021). A site's number counts its element's sites in the structure's order.", "Spin–orbit coupling is left out, which can move the gradients at and beside In and Sb. In our tests it moved some heavy elements' by next to nothing, and Bi's in Bi₂Se₃ by over half."], "caution": "Some of these results are doubtful; see the notes after them.", "structure": {"cell": {"a": 4.411, "c": 11.042}, "sites": [["La", "2g", 0, 0.5, 0.2736], ["In", "1a", 0, 0, 0], ["Sb", "1c", 0.5, 0.5, 0.5], ["Sb", "1d", 0, 0, 0.5], ["Sb", "2g", 0, 0.5, 0.8321]], "relaxed_in": "r²SCAN+rVV10", "starting_structure": "a calculated one, made by putting other elements into a structure from the Materials Project or the Crystallography Open Database and relaxing it with the learned potential PET-OMat"}, "values": {"sites": {"La": {"Vzz_1e21_V_per_m2": -4.66, "asymmetry": 0.68, "isotope": "139La", "quadrupole_coupling_size_MHz": 23.2, "highest_NQR_line_MHz": 4.73}, "In": {"Vzz_1e21_V_per_m2": -2.92, "asymmetry": 0.0, "isotope": "115In", "quadrupole_coupling_size_MHz": 54.5, "highest_NQR_line_MHz": 9.09}, "Sb1": {"Vzz_1e21_V_per_m2": -38.7, "asymmetry": 0.0, "Vzz_axis": "along c", "isotope": "121Sb", "quadrupole_coupling_size_MHz": 508, "highest_NQR_line_MHz": 152}, "Sb2": {"Vzz_1e21_V_per_m2": -33.9, "asymmetry": 0.0, "Vzz_axis": "along c", "isotope": "121Sb", "quadrupole_coupling_size_MHz": 446, "highest_NQR_line_MHz": 134}, "Sb3": {"Vzz_1e21_V_per_m2": -25.8, "asymmetry": 0.06, "Vzz_axis": "at right angles to c", "isotope": "121Sb", "quadrupole_coupling_size_MHz": 338, "highest_NQR_line_MHz": 101}}}, "ground_state": {"method": "r²SCAN+rVV10", "program": "dft", "energy_above_hull_meV_per_atom": 18, "magnetic_order": "none"}, "notes_on_the_results": {"notes": ["By Löwdin's projections, Sb1's p orbital along the axis of Vzz holds 1.37 electrons, and the two across it 1.01 each on average; Sb2's p orbital along the axis of Vzz holds 1.35 electrons, and the two across it 1.02 each on average; Sb3's p orbital along the axis of Vzz holds 1.39 electrons, and the two across it 1.13 each on average. These counts move charge from anions to cations, so they compare only between sites with like neighbours, and to about 0.03 electron. In our tests such counts followed large changes of a gradient, but not always those of about 10%.", "At La and In, a coarser mesh of k-points may change the gradient by up to a quarter, or by 0.04 × 10²¹ V/m² where it is small."]}, "run_times": {"this_property": ["r²SCAN+rVV10 single point with electric field gradients (7 atoms, 1,960 k-points): 22 s on 16 vCPUs (AMD EPYC).", "r²SCAN+rVV10 single point with electric field gradients (7 atoms, 800 k-points): 50 s on 4 vCPUs (AMD EPYC).", "r²SCAN+rVV10 single point (7 atoms, 384 k-points): 33 s on 4 vCPUs (AMD EPYC).", "Together these used 11 vCPU-minutes."]}}